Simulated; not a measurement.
{"step": "Al(iPr-amd)(CH3)* → Al(iPr-amd)* + CH3*", "abbreviations": {"iPr-amd": "N,N'-diisopropylacetamidinate, C8H17N2"}, "face": "θ-CuAl₂(001)", "about": "Part of a network of reactions for the thermal atomic layer deposition of CuAl2 on itself. The slab was cut from the crystal at rev-vdW-DF2's lattice (a = 6.044, c = 4.870 Å), and is 7.1 Å thick, with its lowest 55% of atoms held and Al outermost. In rev-vdW-DF2 it had the lowest surface energy of 29 endings of 9 low-index faces that aren't polar, each in its smallest cell, at chemical potentials midway between those of the film's equilibria with its two neighbouring solids. In rev-vdW-DF2's tests of this slab with Cl, CO and an adatom, a finer k-mesh than the energies' moved an energy of adsorption by up to 0.07 eV (5.8%), a wider cell (where the site was the same) by 0.02 eV (1.8%), and more held layers by 0.10 eV (8.0%), where the percentages are of those energies' mean size. The film is taken to be this form of the crystal, though it may grow in another, or be amorphous.", "method": "Plane-wave PAW DFT in our DFT code. rev-vdW-DF2 made the structures and vibrations, from starts that learned potentials proposed, and r²SCAN+rVV10, optB88-vdW and RPBE are single points on those structures. optB88-vdW is close kin to rev-vdW-DF2, so their agreement shows little, and RPBE has no dispersion, so it binds large fragments too weakly. A star marks what is adsorbed. Each fragment is alone in its cell on a clean face, where a film that grows is crowded and rough. Energies are electronic, with no zero-point energy unless they say so. The slab is Al80Cu30, with its lowest 60 atoms held, in a cell of 1.83 nm² by 27.5 Å, with a dipole correction. Its k-mesh is 2×2 shifted for structures and 3×3 for energies, which are extrapolated from a Gaussian smearing of 0.2 eV. Each energy had a search for lower electronic states. rev-vdW-DF2's also tested for a magnet, and the other methods have spin only where it found one. Wavenumbers are with the slab held still, so by the reduced mass the stretch of a bond to one of its atoms is too low, by up to about half where that atom is much the lighter. Reactants and products are each at their lowest found, and apart, from runs that aren't among those timed here. Atoms count as bonded within 1.22 times the sum of their covalent radii plus 0.1 Å, and hollows of different stacking aren't told apart.", "search": "The learned potential PET-MAD began 18 scans and 40 guesses with the bonds half made, and refined the lowest, which it also tried at 24 other places. Another learned potential climbed from 32 copies of the lowest tops. DFT tried 3 of the lowest paths, and a lower one may exist. Moves between sites and conformers are taken to be faster than the step. One calculator jumped between all these structures, which is the likely cause of any warning on its trajectory's energy.", "known_errors": ["Against 15 barriers of small molecules on Ru, Rh, Ir and NiAl, derived from measurements (three are those of functionals that match molecular beams, one of them RPBE), the mean absolute error was 0.41 eV (46% of the mean size) in rev-vdW-DF2, 0.50 (55%) in r²SCAN+rVV10, 0.35 (39%) in optB88-vdW and 0.16 (18%) in RPBE. On average rev-vdW-DF2 put the 7 from the gas 0.56 eV (77%) too low, the 5 splittings on the surface 0.29 eV (31%) too low and the 3 recombinations 0.28 eV (22%) too high. In rev-vdW-DF2, 29 differences between them of over 0.2 eV (0.87 on average) were 58% off, and 86% had the right sign. So rev-vdW-DF2 missed our pass mark (0.2 eV and 25%, with differences under 50% off and 85% right in sign). RPBE met it. Trends between faces are barely tested. No measured case had a halogen, a precursor or a large ligand, or was on Mo or a silicide.", "In all 26 whole reactions that were checked against tabulated enthalpies (of metal halides, carbonyls and RuO₄), all four methods put the way from the gaseous precursor to the film too far uphill, by a mean 1.6 to 1.9 eV a molecule (47% to 57% of the mean size). Their spread doesn't show this error, and how it's shared among the steps is unknown.", "A random 162 steps were searched again on PET-MAD alone, about three times as hard and from another seed. In rev-vdW-DF2 its top was over 0.1 eV lower (about 14% of a typical barrier) in 24, and that much higher in 11. Only 10 of the lower ones were converged saddles that lead to the products, and those were at most 0.5 eV lower.", "As a test of the program alone, VASP made r²SCAN+rVV10 single points on the same structures for 1099 steps of smaller fragments without spin. Its barriers differed from our DFT code's by a mean 0.004 eV (0.6% of their mean size), and by at most 0.03."], "outcome": "The top is a saddle that was converged on DFT's forces, with a negative curvature along its mode. DFT relaxations from its two sides gave the structures before and after it. Those could stop at 0.05 eV/Å, so either may be a shelf and no true minimum.", "top_above_the_reactants_eV": {"rev-vdW-DF2": 0.7, "r²SCAN+rVV10": 0.86, "optB88-vdW": 0.71, "RPBE": -0.05, "range": "0.91 eV, 157% of their mean size (0.16 eV without RPBE)"}, "reaction_energy_eV": {"rev-vdW-DF2": 0.19, "r²SCAN+rVV10": 0.36, "optB88-vdW": 0.18, "RPBE": -0.02, "range": "0.38 eV, 203% of their mean size (0.18 eV without RPBE)", "signs": "too near zero to tell"}, "rates": {"about": "By transition-state theory, at kT/h over the highest in free energy of the top and the two sides, with no tunnelling, diffusion or count of equivalent paths. Where two fragments meet, a constant is per site, and is to be multiplied by both coverages. The adsorbate's atoms vibrate harmonically on a rigid slab, with imaginary modes and those under 50 cm⁻¹ raised to that, which understates the entropy of what is loosely bound.", "°C": [200, 300, 400], "forward": {"rev-vdW-DF2_zero_point_change_to_the_top_eV": 0.01, "rev-vdW-DF2_prefactor_over_the_top_at_300_°C_per_s": "2.0e+14", "log10_rate_constant_per_s": {"rev-vdW-DF2": [6.7, 8.1, 9.0], "r²SCAN+rVV10": [5.0, 6.7, 7.8], "optB88-vdW": [6.5, 7.9, 8.9], "RPBE": [13.0, 13.1, 13.1], "range": [8.0, 6.4, 5.3], "range_without_RPBE": [1.7, 1.4, 1.2]}}, "backward": {"rev-vdW-DF2_zero_point_change_to_the_top_eV": 0.05, "rev-vdW-DF2_prefactor_over_the_top_at_300_°C_per_s": "5.7e+13", "log10_rate_constant_per_s": {"rev-vdW-DF2": [7.8, 8.9, 9.6], "r²SCAN+rVV10": [8.0, 9.0, 9.7], "optB88-vdW": [7.5, 8.7, 9.4], "RPBE": [11.9, 12.1, 12.2], "range": [4.4, 3.4, 2.8], "range_without_RPBE": [0.5, 0.3, 0.3]}}}, "in_rev-vdW-DF2": {"apart": {"Al(iPr-amd)(CH3)*": "Al to 3 Al and 1 Cu; C to 1 Al; N to 1 Al (×2)", "Al(iPr-amd)*": "Al to 4 Al and 1 Cu; C to 1 Al; N to 1 Al (×2)", "CH3*": "C to 1 Al"}, "along_the_path": {"before": {"eV_against_the_top_on_the_structures_mesh": -0.31, "parting_Al1–C2_Å": 1.99, "bonded": "Al to 4 Al and 1 Cu; N to 1 Al"}, "top": {"eV_against_the_top_on_the_structures_mesh": 0.0, "parting_Al1–C2_Å": 2.67, "bonded": "Al to 4 Al and 1 Cu; C to 1 Al"}, "after": {"eV_against_the_top_on_the_structures_mesh": -0.05, "parting_Al1–C2_Å": 3.25, "bonded": "Al to 4 Al and 1 Cu; C to 1 Al"}}, "at_the_top": {"bonds_to_the_slab_Å": {"Al1–Cu(s)": [2.45], "Al1–Al(s)": [2.74, 2.83, 2.84, 3.06], "C2–Al(s)": [2.06]}, "own_bonds_Å": {"Al1–C10": 2.37, "C6–C10": 1.5, "Al1–N11": 1.93, "C10–N11": 1.34, "N11–C12": 1.46, "C12–C14": 1.53, "C12–C18": 1.53, "Al1–N22": 1.94, "C10–N22": 1.34, "N22–C23": 1.46, "C23–C25": 1.53, "C23–C29": 1.53}, "bader_charge_e": -0.01, "bader_charges_e": {"Al1": 1.68, "C2": -0.77, "C6": 0.02, "C10": 0.97, "N11": -1.36, "C12": 0.38, "C14": 0.03, "C18": 0.02, "N22": -1.36, "C23": 0.38, "C25": 0.01, "C29": 0.02}, "work_function_eV": {"clean": 4.06, "with_it": 3.35}, "d_band_centre_of_the_bonded_atoms_when_clean_eV": -3.81, "largest_move_of_a_slab_atom_Å": 0.42, "wavenumbers_cm-1": "67i 35 49 56 61 77 84 92 94 126 146 152 162 165 181 207 218 230 234 242 251 280 289 354 401 405 416 429 432 477 560 575 587 643 683 781 804 857 896 897 915 921 923 996 1009 1074 1108 1115 1129 1133 1152 1159 1231 1299 1305 1335 1339 1343 1345 1351 1365 1367 1380 1400 1404 1427 1429 1431 1436 1437 1445 1450 1452 1456 1474 1486 2850 2870 2904 2933 2934 2937 2946 2962 2970 2998 2998 3003 3006 3009 3012 3014 3017 3020 3037 3076", "structure_Å": "Al1 0.00 0.00 1.57; C2 1.42 2.10 2.41; H3 0.46 2.00 2.96; H4 1.67 3.17 2.48; H5 2.19 1.53 2.95; C6 -0.86 -0.99 5.20; H7 0.03 -1.23 5.79; H8 -1.43 -0.21 5.73; H9 -1.49 -1.89 5.15; C10 -0.50 -0.54 3.82; N11 0.62 -0.90 3.16; C12 1.71 -1.77 3.60; H13 2.34 -1.87 2.69; C14 2.59 -1.14 4.68; H15 2.94 -0.14 4.37; H16 3.48 -1.77 4.85; H17 2.07 -1.03 5.64; C18 1.25 -3.19 3.95; H19 0.62 -3.60 3.14; H20 0.68 -3.23 4.89; H21 2.13 -3.85 4.06; N22 -1.26 0.23 3.03; C23 -2.57 0.81 3.30; H24 -2.90 1.17 2.30; C25 -3.63 -0.19 3.76; H26 -3.60 -1.10 3.14; H27 -3.50 -0.49 4.82; H28 -4.63 0.26 3.66; C29 -2.49 2.05 4.20; H30 -2.16 1.80 5.22; H31 -1.78 2.78 3.78; H32 -3.48 2.53 4.27; Cu(s) 0.34 0.06 -0.86; Al(s) -1.47 1.74 -0.10; Al(s) 1.70 1.93 0.38; Al(s) -1.23 -1.88 0.01; Al(s) 2.18 -1.44 -0.02"}}, "notes": ["Whatever has over nine atoms other than H is in a wider cell than the rest. Each energy is taken against its own cell's clean slab.", "In RPBE the top lies below the reactants or the products, so the barrier is only the rise to the higher of those."], "run_times": ["a search for a fragment's poses with the learned potential PET-MAD (142 atoms): 1,265 s on 16 vCPUs (AMD EPYC).", "a search for a step's saddles with the learned potential PET-MAD (142 atoms): 2,407 s on 16 vCPUs (AMD EPYC).", "rev-vdW-DF2 search for a saddle and its ends in our DFT code, with the learned potential PET-MAD choosing the steps, 2 runs (142 atoms): 828 to 6,641 s each on 16 vCPUs (AMD EPYC, Intel Xeon).", "rev-vdW-DF2 relaxation of a slab in our DFT code (110 atoms): 31 s on 16 vCPUs (AMD EPYC).", "rev-vdW-DF2 single point on a slab in our DFT code, with a search for lower electronic states, 3 runs (110 to 142 atoms): 26 to 293 s each on 16 vCPUs (AMD EPYC).", "r²SCAN+rVV10 single point on a slab in our DFT code, with a search for lower electronic states, 2 runs (110 to 142 atoms): 165 to 204 s each on 16 vCPUs (AMD EPYC).", "optB88-vdW single point on a slab in our DFT code, with a search for lower electronic states, 2 runs (110 to 142 atoms): 61 to 224 s each on 16 vCPUs (AMD EPYC, Intel Xeon).", "RPBE single point on a slab in our DFT code, with a search for lower electronic states, 2 runs (110 to 142 atoms): 47 to 76 s each on 16 vCPUs (AMD EPYC).", "searches for saddles and their ends with a learned potential, and not DFT (142 atoms): 13 s on one shared H100.", "rev-vdW-DF2 force constants of an adsorbate by finite differences in our DFT code, 6 runs (142 atoms): 767 to 1,286 s each on 16 vCPUs (AMD EPYC, Intel Xeon)."]}